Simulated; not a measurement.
{"material": "amorphous SiO₂/largely crystalline HfO₂ with an oxide layer of 50% Mg and 50% Ti", "family": "dipole layers between amorphous silica and largely crystalline hafnia", "design": {"dopant": "Mg", "codopant": "Ti", "share": 50}, "added_cations_1e14_per_cm2": {"Mg": 3.63, "Ti": 3.63}, "method": "Learned potentials made this structure. NEP89 quenched the two films, and PET-MAD relaxed them, and then, with every mass set to 25 u, melted the middle of the stack at 5000 K, held it at 3200 K for 4.5 ps, cooled it to 1400 K in 9 ps and then to 100 K, and relaxed it. r²SCAN at 500 eV (PAW, Γ point, dipole correction) then relaxed it for up to 12 steps, towards 0.12 eV/Å. Atoms tagged 0 stayed where the potentials put them, and those tagged 2 moved as one body. The undoped stacks' and crystalline oxides' values were calculated beforehand in the DFT code, with the same PAW files. A threshold shift is the vacuum step of a blank, which is the same stack with a layer of HfO₂, less this stack's.", "check_against_measurements": "This method missed its check: for six elements, differences between mean shifts were 0.32 V off, where 0.25 was allowed and predicting no change gives 0.44. That supports a large change's direction, and not its size. The other quantities are unchecked. Measured with Ti alone, in other stacks: about +0.25 V for 1 nm of its oxide (Maeng et al., Applied Physics Letters 96, 082905, 2010).", "limits": "There is no silicon channel, gate metal or fixed charge, and the layer was put at the interface by hand. The potentials have no explicit long-range electrostatics. PET-MAD's energies favour large dipoles more than r²SCAN's do, so it probably exaggerates differences between layers. The slab's free faces can set its gap. The melt's height is fixed by an assumed volume for each oxide, which the added thickness mostly repeats.", "note": "This is one small glass. Its step scatters from glass to glass by 0.6 to 1.2 V, depending on the layer, so only the mean of many is a prediction. A state's shares are as the DFT code divides it among the atoms, and another division would give other shares.", "zero_of_the_shifts": "The blank only adds HfO₂ to HfO₂, which should shift nothing, yet its vacuum step lies 0.26 ± 0.05 V from that of the stack with no layer, for an unknown cause. So the zero of these shifts is unsure by about that much, and those from the blank were mostly more negative than the measured ones. This layer's mean shift is negative from the blank and positive from the stack with no layer, so the calculation doesn't show which way it moves a threshold.", "threshold_shift_of_all_cells_V": {"mean": -0.203, "standard_error": 0.084, "cells": 128, "mean_from_the_stack_with_no_layer": 0.062}, "r2SCAN": {"vacuum_step_hafnia_less_silica_eV": -0.871, "slab_gap_eV": 3.684, "highest_filled_state_shares": {"O": 0.95, "Si": 0.0, "Hf": 0.05, "Ti": 0.0, "Mg": 0.0}, "lowest_empty_state_shares": {"O": 0.22, "Si": 0.01, "Hf": 0.06, "Ti": 0.71, "Mg": 0.01}, "threshold_shift_V": -0.721, "largest_force_left_eV_per_angstrom": 0.116, "dopants": {"Mg": {"effective_coordination_number": 4.29, "oxygen_bond_angstrom": 2.028, "share_of_its_oxygens_on_Si": 0.35, "share_of_its_oxygens_on_Hf": 0.59}, "Ti": {"effective_coordination_number": 3.93, "oxygen_bond_angstrom": 1.846, "share_of_its_oxygens_on_Si": 0.18, "share_of_its_oxygens_on_Hf": 0.71}}, "Si_O_Si_bridges": 45, "oxygens_on_one_Si": 6, "O_O_bonds": 0}, "structure_from_the_learned_potentials": {"cell_angstrom": [10.5, 10.5, 29.0], "elements": "O O O Si O O Si O O Si Si Si O O Si Si O Si O Si O Si Si Si O O Si O Si O O O Si Si O O Si O O Si O O Si O O O O O O O O O O Si O Si Si O O Si O O O O O O O O Si O O O O O O O Hf Hf Hf Hf Hf Hf O Hf O Hf O O O O Hf O Hf O O O Hf O O Hf O O O O O O Hf Hf O O O O Hf Hf O O O O O O O O O O Hf O O O O O Hf Hf Hf Hf O Hf O Hf O O O O O Hf O Ti O Mg O O Ti O Mg O O Ti O O Mg O Mg Ti O O", "tags": "10010000100000111011110111110010001010000100001011110011000110000111010121122221211111121222112222112211111121212121211121222121221122221212122111111111111111111111", "positions_angstrom": [[0.646, 1.903, 12.645], [1.394, 6.51, 7.696], [8.62, 4.161, 5.439], [1.625, 8.384, 12.967], [8.257, 10.079, 8.978], [5.277, 7.773, 5.911], [3.845, 8.242, 6.478], [9.301, 0.424, 6.877], [4.992, 8.324, 10.447], [4.896, 7.31, 9.189], [1.675, 0.043, 9.064], [8.517, 4.153, 8.567], [9.757, 8.275, 7.61], [2.667, 0.768, 8.027], [8.414, 10.154, 10.638], [8.419, 5.016, 11.431], [4.427, 6.492, 12.288], [6.628, 7.547, 6.764], [4.371, 5.883, 9.775], [4.259, 2.464, 11.767], [4.165, 1.935, 10.231], [7.179, 9.192, 13.163], [4.367, 3.67, 6.482], [4.549, 8.104, 12.0], [9.912, 10.453, 11.154], [10.074, 5.114, 11.621], [0.569, 6.323, 11.128], [1.093, 9.917, 13.135], [2.022, 5.938, 6.314], [6.277, 7.185, 8.331], [8.262, 3.359, 11.792], [3.202, 4.806, 6.347], [3.911, 0.792, 7.017], [8.727, 9.536, 7.528], [6.491, 2.851, 9.772], [3.847, 7.892, 8.082], [0.77, 0.457, 11.876], [3.892, 2.138, 6.059], [4.679, 3.568, 8.071], [0.535, 7.675, 8.417], [0.061, 2.708, 6.608], [0.52, 7.562, 12.142], [7.195, 4.681, 6.109], [7.486, 8.92, 6.697], [1.434, 8.998, 8.661], [0.747, 5.16, 5.597], [7.417, 0.226, 13.673], [3.81, 9.864, 6.236], [0.012, 6.956, 9.761], [7.533, 0.92, 11.034], [5.574, 8.871, 12.955], [5.814, 2.444, 12.27], [7.202, 4.192, 7.647], [10.064, 4.243, 6.258], [7.85, 8.996, 11.655], [3.684, 5.518, 11.206], [5.148, 2.332, 8.999], [7.341, 6.294, 6.048], [0.371, 0.977, 8.863], [7.043, 2.396, 11.232], [1.893, 0.229, 10.683], [2.702, 7.331, 5.724], [9.688, 4.899, 7.71], [8.979, 2.593, 8.683], [5.714, 4.137, 5.631], [2.086, 5.788, 11.07], [3.82, 4.019, 11.705], [8.191, 5.053, 9.849], [9.943, 1.676, 7.732], [7.578, 5.891, 12.388], [5.21, 1.019, 8.013], [3.036, 8.589, 12.226], [10.009, 0.838, 23.561], [5.068, 4.499, 17.633], [0.75, 1.386, 19.228], [1.26, 3.231, 21.545], [3.012, 4.649, 22.026], [1.26, 1.986, 23.133], [8.266, 7.231, 23.136], [9.55, 4.525, 16.125], [6.512, 4.65, 22.026], [8.194, 3.242, 19.386], [3.373, 1.615, 12.775], [8.161, 8.358, 19.397], [5.933, 7.128, 16.565], [2.248, 2.188, 14.301], [0.679, 5.751, 16.544], [8.271, 8.48, 21.554], [8.97, 0.606, 15.988], [1.262, 5.759, 21.746], [10.013, 9.895, 22.039], [1.263, 8.48, 21.553], [4.342, 4.208, 15.723], [7.92, 9.295, 17.607], [10.016, 8.527, 23.516], [3.011, 8.529, 23.509], [8.261, 1.984, 23.131], [3.009, 3.281, 23.501], [8.548, 6.908, 18.081], [6.75, 5.832, 17.976], [10.01, 3.28, 23.506], [4.76, 0.51, 21.742], [10.011, 8.45, 15.825], [5.073, 10.099, 17.918], [6.675, 9.808, 19.893], [6.335, 7.291, 19.372], [4.822, 8.758, 19.389], [1.379, 3.317, 19.287], [4.763, 5.763, 21.738], [3.838, 2.177, 15.531], [6.509, 3.28, 23.497], [2.951, 4.501, 19.933], [3.009, 9.897, 22.035], [6.908, 0.53, 18.073], [3.016, 6.086, 23.554], [6.6, 4.605, 19.82], [8.263, 0.507, 21.747], [10.016, 4.127, 19.865], [3.468, 9.224, 15.815], [0.989, 9.916, 17.535], [3.011, 0.84, 23.557], [8.079, 4.23, 17.633], [1.259, 0.508, 21.748], [4.758, 3.237, 21.543], [6.511, 9.898, 22.035], [3.149, 2.402, 18.566], [6.513, 6.087, 23.554], [3.376, 6.099, 15.814], [8.267, 3.231, 21.545], [8.264, 5.76, 21.742], [10.48, 1.218, 17.177], [4.646, 3.396, 19.312], [4.76, 1.986, 23.127], [4.764, 7.233, 23.132], [10.012, 6.085, 23.559], [10.013, 4.646, 22.031], [0.353, 3.205, 17.347], [1.263, 7.232, 23.137], [3.717, 7.601, 18.222], [6.514, 8.529, 23.506], [3.116, 9.774, 19.96], [4.762, 8.485, 21.55], [6.509, 0.84, 23.555], [1.219, 9.989, 19.431], [9.884, 9.432, 19.923], [7.754, 1.407, 15.042], [5.809, 4.664, 14.699], [4.37, 0.463, 16.31], [8.72, 3.012, 14.813], [2.551, 4.149, 14.554], [8.466, 7.947, 16.174], [1.679, 7.636, 14.397], [1.37, 9.344, 15.669], [7.585, 8.171, 14.361], [8.345, 6.052, 15.681], [1.539, 5.784, 15.044], [6.347, 1.245, 16.232], [1.198, 1.029, 15.516], [6.994, 6.13, 14.21], [6.282, 2.116, 19.191], [9.861, 3.348, 13.128], [4.148, 7.648, 16.492], [8.715, 1.536, 18.43], [0.134, 4.714, 14.33]]}, "structure_after_r2SCAN": {"cell_angstrom": [10.5, 10.5, 29.0], "elements": "O O O Si O O Si O O Si Si Si O O Si Si O Si O Si O Si Si Si O O Si O Si O O O Si Si O O Si O O Si O O Si O O O O O O O O O O Si O Si Si O O Si O O O O O O O O Si O O O O O O O Hf Hf Hf Hf Hf Hf O Hf O Hf O O O O Hf O Hf O O O Hf O O Hf O O O O O O Hf Hf O O O O Hf Hf O O O O O O O O O O Hf O O O O O Hf Hf Hf Hf O Hf O Hf O O O O O Hf O Ti O Mg O O Ti O Mg O O Ti O O Mg O Mg Ti O O", "tags": "10010000100000111011110111110010001010000100001011110011000110000111010121122221211111121222112222112211111121212121211121222121221122221212122111111111111111111111", "positions_angstrom": [[0.695, 1.876, 12.637], [1.394, 6.51, 7.696], [8.62, 4.161, 5.439], [1.677, 8.359, 12.936], [8.257, 10.079, 8.978], [5.277, 7.773, 5.911], [3.845, 8.242, 6.478], [9.301, 0.424, 6.877], [5.024, 8.313, 10.446], [4.896, 7.31, 9.189], [1.675, 0.043, 9.064], [8.517, 4.153, 8.567], [9.757, 8.275, 7.61], [2.667, 0.768, 8.027], [8.438, 10.145, 10.632], [8.422, 5.008, 11.424], [4.421, 6.47, 12.277], [6.628, 7.547, 6.764], [4.366, 5.88, 9.761], [4.28, 2.447, 11.749], [4.16, 1.936, 10.213], [7.251, 9.126, 13.135], [4.367, 3.67, 6.482], [4.587, 8.077, 11.997], [9.935, 10.438, 11.151], [10.078, 5.102, 11.595], [0.58, 6.307, 11.115], [1.126, 9.882, 13.114], [2.022, 5.938, 6.314], [6.277, 7.185, 8.331], [8.276, 3.355, 11.78], [3.202, 4.806, 6.347], [3.911, 0.792, 7.017], [8.727, 9.536, 7.528], [6.5, 2.836, 9.763], [3.847, 7.892, 8.082], [0.798, 0.434, 11.871], [3.892, 2.138, 6.059], [4.679, 3.568, 8.071], [0.535, 7.675, 8.417], [0.061, 2.708, 6.608], [0.559, 7.549, 12.12], [7.195, 4.681, 6.109], [7.486, 8.92, 6.697], [1.434, 8.998, 8.661], [0.747, 5.16, 5.597], [7.478, 0.161, 13.632], [3.81, 9.864, 6.236], [0.017, 6.946, 9.753], [7.566, 0.915, 11.033], [5.641, 8.784, 12.97], [5.831, 2.425, 12.252], [7.202, 4.192, 7.647], [10.064, 4.243, 6.258], [7.882, 8.958, 11.611], [3.686, 5.498, 11.191], [5.148, 2.332, 8.999], [7.341, 6.294, 6.048], [0.371, 0.977, 8.863], [7.061, 2.385, 11.221], [1.911, 0.216, 10.673], [2.702, 7.331, 5.724], [9.688, 4.899, 7.71], [8.979, 2.593, 8.683], [5.714, 4.137, 5.631], [2.087, 5.749, 11.05], [3.832, 4.001, 11.699], [8.184, 5.052, 9.844], [9.943, 1.676, 7.732], [7.583, 5.895, 12.371], [5.21, 1.019, 8.013], [3.082, 8.602, 12.191], [10.156, 0.715, 23.473], [5.23, 4.411, 17.548], [0.933, 1.286, 19.134], [1.407, 3.108, 21.457], [3.159, 4.526, 21.938], [1.407, 1.863, 23.045], [8.413, 7.108, 23.048], [9.672, 4.459, 16.081], [6.659, 4.527, 21.937], [8.331, 3.139, 19.31], [3.41, 1.55, 12.723], [8.319, 8.247, 19.317], [6.067, 7.042, 16.444], [2.356, 2.092, 14.296], [0.811, 5.663, 16.519], [8.418, 8.357, 21.465], [9.147, 0.473, 15.87], [1.408, 5.636, 21.658], [10.16, 9.772, 21.951], [1.41, 8.358, 21.464], [4.441, 4.121, 15.675], [8.083, 9.201, 17.534], [10.163, 8.404, 23.427], [3.158, 8.406, 23.421], [8.408, 1.861, 23.043], [3.156, 3.158, 23.413], [8.713, 6.805, 18.013], [6.897, 5.738, 17.865], [10.157, 3.157, 23.418], [4.908, 0.388, 21.654], [10.167, 8.311, 15.765], [5.228, 9.964, 17.81], [6.814, 9.694, 19.81], [6.482, 7.192, 19.25], [4.958, 8.64, 19.295], [1.521, 3.218, 19.188], [4.91, 5.64, 21.65], [3.99, 2.082, 15.435], [6.656, 3.157, 23.409], [3.096, 4.386, 19.849], [3.156, 9.774, 21.947], [7.04, 0.425, 18.034], [3.163, 5.963, 23.466], [6.751, 4.506, 19.729], [8.41, 0.384, 21.658], [10.163, 4.018, 19.772], [3.609, 9.148, 15.723], [1.101, 9.791, 17.482], [3.158, 0.718, 23.469], [8.227, 4.13, 17.566], [1.406, 0.386, 21.66], [4.906, 3.114, 21.454], [6.658, 9.775, 21.946], [3.316, 2.342, 18.408], [6.66, 5.964, 23.465], [3.498, 6.022, 15.73], [8.414, 3.108, 21.456], [8.411, 5.637, 21.654], [10.609, 1.105, 17.118], [4.792, 3.307, 19.224], [4.907, 1.864, 23.039], [4.911, 7.11, 23.044], [10.159, 5.962, 23.47], [10.16, 4.523, 21.942], [0.488, 3.095, 17.247], [1.41, 7.109, 23.049], [3.853, 7.494, 18.122], [6.661, 8.406, 23.418], [3.267, 9.657, 19.87], [4.909, 8.362, 21.462], [6.656, 0.717, 23.467], [1.366, 9.877, 19.366], [10.02, 9.343, 19.837], [7.916, 1.321, 14.996], [5.885, 4.579, 14.633], [4.542, 0.367, 16.21], [8.885, 2.943, 14.791], [2.591, 4.044, 14.576], [8.605, 7.867, 16.118], [1.794, 7.589, 14.345], [1.508, 9.256, 15.629], [7.716, 8.116, 14.314], [8.408, 5.955, 15.66], [1.639, 5.726, 14.999], [6.525, 1.16, 16.192], [1.347, 0.896, 15.484], [7.043, 6.088, 14.215], [6.423, 2.01, 19.136], [9.945, 3.346, 13.082], [4.286, 7.568, 16.393], [8.854, 1.436, 18.344], [0.208, 4.752, 14.255]]}, "run_times": ["melt and quench of 2 cells with the learned potential PET-MAD, 64 runs (164 atoms): 3,174 to 5,339 s each on 4 vCPUs (AMD EPYC, Intel Xeon).", "r²SCAN relaxation, 128 runs (164 atoms): 105 to 850 s each on 16 vCPUs (AMD EPYC, Intel Xeon).", "HSE06 single point, 4 runs (164 atoms): 424 to 1,184 s each on 16 vCPUs (AMD EPYC, Intel Xeon)."]}